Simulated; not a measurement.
{"material": "amorphous Ni₅₅Ir₁₈P₁₈Ta₉", "nominal_atomic_percent": {"Ir": 18.0, "Ni": 55.0, "P": 18.0, "Ta": 9.0}, "how_its_cells_were_made": "The learned potential PET-MAD-S 1.6 cooled 6 melts of about 100 atoms (starting temperature 2200 to 2400 K) at 24 to 26 K/ps, with its pressure corrected to DFT's, to 45% of their starting temperature, and then to 300 K in a few ps. VASP, in r²SCAN at one k-point, without spin, then relaxed each glass's atoms and volume at 0 K. So fast a quench leaves more disorder than a real glass has, and the composition may really crystallise or unmix.", "cell": "Number 5 of 6. One cell's values scatter about the glass's.", "atoms_in_the_cell": {"Ir": 17, "Ni": 54, "P": 18, "Ta": 9}, "structure": {"method": "A learned potential's quench, relaxed in r²SCAN by VASP.", "cubic_cell_side_angstrom": 10.633, "positions_angstrom": {"Ir": [[6.53, 8.29, 1.31], [9.03, 9.91, 1.09], [9.01, 7.19, 0.31], [10.5, 0.33, 6.58], [4.65, 1.08, 3.24], [2.05, 9.44, 0.26], [1.95, 0.96, 2.28], [7.47, 7.16, 6.63], [8.22, 1.81, 6.49], [3.53, 3.09, 1.21], [3.22, 6.21, 8.75], [7.78, 5.34, 4.56], [9.66, 6.82, 3.6], [6.35, 0.32, 5.32], [2.5, 2.98, 4.0], [9.95, 8.37, 5.88], [8.99, 4.05, 2.5]], "Ni": [[4.98, 3.6, 3.2], [4.78, 5.81, 6.59], [9.65, 3.46, 7.95], [5.05, 7.93, 7.72], [1.82, 9.21, 6.19], [9.54, 7.5, 8.28], [7.27, 3.6, 9.57], [2.98, 3.37, 9.2], [0.83, 3.51, 6.04], [5.18, 4.13, 8.4], [6.29, 5.84, 10.44], [5.14, 9.14, 3.96], [9.96, 0.7, 9.28], [2.48, 5.0, 2.54], [1.2, 2.11, 7.96], [0.54, 9.94, 4.21], [3.05, 7.67, 4.32], [5.74, 2.71, 6.34], [8.81, 0.08, 4.55], [7.36, 4.4, 6.93], [2.04, 5.0, 0.1], [9.26, 3.53, 5.24], [0.34, 5.89, 1.61], [8.32, 5.61, 8.77], [7.47, 1.57, 0.49], [1.77, 5.81, 5.65], [5.54, 10.52, 0.35], [1.15, 4.86, 8.03], [3.65, 0.13, 9.46], [7.53, 10.41, 9.59], [0.28, 8.3, 1.82], [4.02, 9.51, 1.94], [7.53, 8.28, 4.05], [0.51, 9.32, 8.57], [10.24, 5.07, 10.08], [4.24, 10.11, 6.67], [6.21, 0.99, 7.95], [2.83, 8.73, 8.42], [0.41, 4.58, 3.92], [5.09, 2.14, 9.87], [6.58, 3.81, 1.42], [4.71, 5.53, 1.71], [5.65, 6.79, 4.46], [1.07, 7.21, 7.41], [9.51, 2.74, 0.08], [7.44, 6.13, 2.18], [9.06, 1.54, 2.38], [2.63, 7.31, 1.78], [2.16, 1.23, 5.92], [2.98, 10.23, 4.35], [1.72, 1.44, 10.34], [7.02, 8.0, 9.29], [3.77, 5.22, 4.45], [3.89, 1.73, 7.71]], "P": [[5.53, 9.76, 8.87], [1.32, 6.54, 3.55], [4.77, 7.47, 2.57], [2.06, 0.12, 7.87], [0.77, 3.37, 9.61], [4.28, 4.78, 10.33], [9.22, 9.11, 9.57], [8.29, 4.91, 0.45], [4.22, 1.43, 5.47], [8.12, 1.82, 8.82], [5.56, 1.89, 1.33], [1.98, 9.29, 2.67], [6.0, 8.7, 5.83], [6.26, 6.06, 8.26], [9.36, 9.09, 3.23], [5.71, 4.49, 5.07], [0.01, 0.87, 0.93], [3.12, 7.42, 6.56]], "Ta": [[3.17, 3.82, 6.61], [0.83, 3.31, 1.69], [6.95, 10.53, 2.6], [4.3, 8.08, 10.43], [7.26, 2.63, 3.96], [9.8, 5.71, 6.36], [1.05, 7.23, 9.99], [0.12, 1.81, 4.34], [8.2, 9.8, 7.12]]}}, "density": {"method": "The volume that VASP's r²SCAN gave after the learned potential's quench.", "known_error": "Against 31 measured amorphous metals it was 3% high on average, and its root-mean-square error in a change was 9%.", "g_per_cm3": 11.9}, "resistivity": {"method": "Calculated by the Kubo–Greenwood formula, in r²SCAN without spin, by our plane-wave PAW DFT code, at 500 eV on a shifted 3×3×3 mesh. The formula's delta function is broadened to a half-width of 0.1 eV at 1/e of its height. The conductivity is averaged over the axes. The structure is VASP's relaxed one, with no thermal motion, so the temperature enters only by the Fermi function. Spin–orbit coupling, localisation beyond the cell, and a real sample's impurities, voids and surfaces are left out.", "known_error": "It narrowly missed our bar on 93 measured amorphous metals with under 40% of Mn, Fe and Co. It was about 10% low on average, and the root-mean-square error of the logarithm was 26% (32% among films), against 53% for one constant. By a split made afterwards, the 71 that are based on transition metals give 21% against 28%, with 83% of clearly different pairs in the right order, where our bar is 85%. All ten that measure over 300 µΩ cm came out at 0.4 to 0.7 of that. Only one of the 93 held nitrogen, and none was a boride or phosphide of an early transition metal.", "at_300_k_microohm_cm": 160.0, "at_other_broadenings_microohm_cm": {"0.05 eV": 158.0, "0.2 eV": 158.0, "0.4 eV": 158.0}, "notes_on_the_results": {"cautions": ["Among the checked alloys that were calculated at 100 to 200 µΩ cm, one constant did as well as this method (22%), so a small difference from another such alloy may not be real."]}}, "density_of_states": {"method": "Our sums over the same levels, in r²SCAN without spin, by our plane-wave PAW DFT code, each broadened by exp(−x²/s²) with s = 0.15 eV, and counting both spins.", "known_error": "It wasn't checked against measurements. A measured Sommerfeld coefficient is larger than the bare one, by the electrons' coupling to vibrations and spins.", "at_the_fermi_level_per_ev_and_atom": 0.64}, "run_times": ["r²SCAN ground state and Kubo–Greenwood sums in our DFT code (98 atoms): 201 s on 16 vCPUs (AMD EPYC)."]}